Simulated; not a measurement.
{"material": "P4/mmm MnIr(110) on Pm-3m YZn(110)", "family": "joints between two conductors", "design": {"substrate": "YZn", "film": "MnIr", "fit": 1}, "method": "One abrupt interface between two stoichiometric slabs in vacuum, at 0 K, with the film strained to the substrate. Indices are on the axes of each space group's standard setting. Each crystal was relaxed beforehand in r²SCAN+rVV10 in VASP. The learned potential PET-MAD ranked its faces and endings, and with D3 chose the arrangement, and but for magnetic metals and some other magnets set the film's thinning and inner displacements and each slab's far face, which DFT holds as they are. r²SCAN+rVV10 in our DFT code (PAW, 480 eV, dipole correction) relaxed up to 6 Å on each side of the interface, and the same atoms of each slab alone, for up to three pairs of endings. The values are those of the pair with the highest work of separation less the cost of its two cuts, which is the potential's less what the bare slabs gain in DFT.", "check_against_measurements": {"summary": "The works were compared with published values for 30 pairs. The 6 pairs of solid elements, whose values rest on estimated surface energies, were 0.27 J/m² off (root mean square), but the 24 of a metal on a carbide, nitride or boride, mostly measured as liquid drops and then raised by 28% (the median by which the solid metals' calculated surface energies exceed their liquids' measured surface tensions), were 1.3 J/m² too high on average, and their differences hardly beat predicting none (1.15 against 1.26 J/m²). The work functions of 41 faces, nearly all of elements, were 0.31 eV off, and 0.11 eV too low on average. Works between other compounds, and the distance, are unchecked. About a fifth of the library was added after this comparison: most of its magnets, ordered alloys and semimetals, every crystal of over 24 atoms, and those with Pr, Nd or a noble gas.", "properties": {"work of separation": {"bar": "missed, with an error in a change of 1.18 J/m², against a bar of 0.45 and 1.44 for predicting no change", "least_change_taken_as_resolved": "1.45 J/m²"}, "contact potential": {"bar": "missed, with an error in a change of 0.41 eV, against a bar of 0.30 and 0.82 for predicting no change", "least_change_taken_as_resolved": "0.45 eV"}}}, "warnings": ["r²SCAN often makes a magnetic metal's moments too large, as it may MnIr's.", "Nothing tests how far the two crystals would react in time, or whether this interface could be grown. Other faces, endings or oxygen contents can give very different values."], "caution": "Some of these results are doubtful; see the notes after them.", "substrate": {"formula": "YZn", "space_group": "Pm-3m", "lattice_lengths_A": [3.553, 3.553, 3.553], "face": "(110)", "cells_in_the_ending": 1, "outer_planes_before_relaxing": "YZn, YZn at 2.5 Å", "on_the_relaxed_bare_face": "each element's outermost atom lies at a depth of 0.0 Å for Y and 0.1 Å for Zn", "bare_work_function_eV": 3.75}, "film": {"formula": "MnIr", "space_group": "P4/mmm", "lattice_lengths_A": [2.728, 2.728, 3.598], "face": "(110)", "cells_in_the_ending": 1, "outer_planes_before_relaxing": "MnIr, MnIr at 1.9 Å", "on_the_relaxed_bare_face": "each element's outermost atom lies at a depth of 0.0 Å for Mn and 0.1 Å for Ir", "note": "The lattice lengths are the unstrained crystal's, and the bare levels the strained film's.", "bare_work_function_eV": 4.91}, "fit": "4 cells of MnIr(110) on 3 of YZn(110), with [001] along [001], in 53.6 Å² and 78 atoms; the film is strained by −1.3% and −2.3% in the plane and +2.0% along its normal", "values": {"work_of_separation_J_per_m2": 3.65, "shortest_distance_across_A": 2.55, "contact_potential_eV": 1.15}, "standard_errors": {}, "definitions": {"work_of_separation_J_per_m2": "The energy to part the interface into two relaxed slabs, with the film still strained.", "shortest_distance_across_A": "The shortest distance between an atom of the substrate and one of the film.", "contact_potential_eV": "The film's work function less the substrate's, on the bare faces that join."}, "search": ["the learned potential PET-MAD, with D3's dispersion, relaxed 32 placings, and has a work of separation of 3.78 J/m² for this one", "YZn ends, before relaxing and in one cell of its face, in YZn, YZn at 2.5 Å", "MnIr ends, before relaxing and in one cell of its face, in MnIr, MnIr at 1.9 Å", "MnIr's (110) is (100) on the fcc-like axes that are often used for it", "the potential has no spin, and was given V in place of Mn", "in the search, magnetic MnIr kept its bulk's structure throughout"], "other_endings": [], "bonding": "shortest distance across 2.55 Å (Ir–Zn, the film's atom first); contacts within 1.17 times their covalent radii and 0.7 Å of both atoms' shortest: Ir–Zn 11.2 per nm² at 2.55–2.96 Å, Mn–Zn 11.2 per nm² at 2.65–2.72 Å, Ir–Y 7.5 per nm² at 2.80–2.92 Å, Mn–Y 11.2 per nm² at 3.00–3.10 Å", "magnetism": ["bulk MnIr is antiferromagnetic, with 3.4 µB on Mn, which came lowest from 6 collinear starts in VASP's r²SCAN before it was relaxed, by 252 meV for each magnetic atom; longer and non-collinear orders weren't tried, and the real crystal's may differ", "in our DFT code's spheres, which differ from VASP's, its magnetic atoms nearest the interface have 3.4 to 3.5 µB on Mn, against 3.8 µB on Mn at the bare face; inside the slab they have 3.3 µB on Mn", "MnIr's cells are counted as magnetic ones, and its slab's moments needn't cancel", "with spins started as in the bulk, the joined cell has 3.2 µB, and its parts 0.5"], "moments_of_the_structures_atoms_bohr_magnetons": [0.21, 0.06, 0.07, 0.0, 0.05, 0.02, 0.03, 0.02, -0.1, -0.02, 0.19, 0.06, 0.07, 0.0, 0.05, 0.02, 0.03, 0.0, -0.03, -0.02, 0.21, 0.07, 0.08, 0.0, 0.05, 0.04, 0.12, 0.02, -0.1, -0.06, 0.04, -3.78, 3.47, 0.15, -0.0, -3.3, 3.36, 0.02, -0.12, -3.48, 3.54, 0.06, 0.04, -3.78, 3.47, 0.13, -0.0, -3.29, 3.36, 0.04, -0.12, -3.34, 3.54, 0.08, 0.04, -3.78, 3.47, 0.13, 0.0, -3.27, 3.29, 0.01, -0.1, -3.32, 3.41, -0.01, 0.04, -3.78, 3.47, 0.13, 0.0, -3.29, 3.29, 0.04, -0.1, -3.34, 3.41, 0.08], "structure": {"cell_A": [[3.553, 0.0, 0.0], [0.0, 15.074, 0.0], [0.0, 0.0, 35.84]], "symbols": "Y Zn Y Zn Y Zn Y Zn Y Zn Y Zn Y Zn Y Zn Y Zn Y Zn Y Zn Y Zn Y Zn Y Zn Y Zn Ir Mn Mn Ir Ir Mn Mn Ir Ir Mn Mn Ir Ir Mn Mn Ir Ir Mn Mn Ir Ir Mn Mn Ir Ir Mn Mn Ir Ir Mn Mn Ir Ir Mn Mn Ir Ir Mn Mn Ir Ir Mn Mn Ir Ir Mn Mn Ir", "substrate_atoms": 30, "positions_from_the_learned_potential_A": [[3.55, 15.07, 6.74], [1.77, 2.51, 6.8], [0.0, 2.51, 9.24], [1.78, 15.07, 9.19], [0.0, 0.0, 11.73], [1.78, 2.51, 11.73], [3.48, 2.46, 14.42], [1.78, 0.03, 13.96], [1.5, 14.85, 16.79], [1.6, 2.76, 17.17], [3.55, 5.02, 6.74], [1.77, 7.53, 6.8], [0.0, 7.53, 9.24], [1.78, 5.02, 9.19], [0.0, 5.02, 11.73], [1.78, 7.54, 11.73], [3.47, 7.6, 14.42], [1.71, 5.04, 14.16], [3.38, 5.03, 16.74], [1.6, 7.31, 17.17], [3.55, 10.04, 6.74], [1.77, 12.55, 6.8], [0.0, 12.56, 9.24], [1.78, 10.05, 9.19], [0.0, 10.05, 11.73], [1.78, 12.56, 11.73], [3.47, 12.57, 14.31], [1.78, 10.04, 13.96], [1.5, 10.29, 16.79], [3.29, 12.57, 17.33], [1.55, 6.91, 29.1], [3.32, 5.03, 29.1], [3.32, 6.91, 27.13], [1.55, 5.03, 27.13], [1.55, 6.91, 25.16], [3.32, 5.03, 25.16], [3.32, 6.91, 23.2], [1.55, 5.03, 23.2], [1.55, 6.91, 21.23], [3.32, 5.03, 21.23], [3.32, 6.91, 19.26], [1.55, 5.03, 19.26], [1.55, 3.15, 29.1], [3.32, 1.26, 29.1], [3.32, 3.15, 27.13], [1.55, 1.26, 27.13], [1.55, 3.15, 25.16], [3.32, 1.26, 25.16], [3.32, 3.15, 23.2], [1.55, 1.26, 23.2], [1.55, 3.15, 21.23], [3.32, 1.26, 21.23], [3.32, 3.15, 19.26], [1.55, 1.26, 19.26], [1.55, 14.45, 29.1], [3.32, 12.57, 29.1], [3.32, 14.45, 27.13], [1.55, 12.57, 27.13], [1.55, 14.45, 25.16], [3.32, 12.57, 25.16], [3.32, 14.45, 23.2], [1.55, 12.57, 23.2], [1.55, 14.45, 21.23], [3.32, 12.57, 21.23], [3.32, 14.45, 19.26], [1.55, 12.57, 19.26], [1.55, 10.68, 29.1], [3.32, 8.8, 29.1], [3.32, 10.68, 27.13], [1.55, 8.8, 27.13], [1.55, 10.68, 25.16], [3.32, 8.8, 25.16], [3.32, 10.68, 23.2], [1.55, 8.8, 23.2], [1.55, 10.68, 21.23], [3.32, 8.8, 21.23], [3.32, 10.68, 19.26], [1.55, 8.8, 19.26]], "relaxed_positions_A": [[3.55, 15.07, 6.74], [1.77, 2.51, 6.8], [0.0, 2.51, 9.24], [1.78, 15.07, 9.19], [0.0, 0.0, 11.73], [1.78, 2.51, 11.73], [3.49, 2.48, 14.42], [1.78, 0.02, 14.0], [1.45, 14.86, 16.87], [1.62, 2.74, 17.21], [3.55, 5.02, 6.74], [1.77, 7.53, 6.8], [0.0, 7.53, 9.24], [1.78, 5.02, 9.19], [0.0, 5.02, 11.73], [1.78, 7.54, 11.73], [3.49, 7.59, 14.42], [1.72, 5.03, 14.15], [3.4, 5.03, 16.78], [1.62, 7.33, 17.21], [3.55, 10.04, 6.74], [1.77, 12.55, 6.8], [0.0, 12.56, 9.24], [1.78, 10.05, 9.19], [0.0, 10.05, 11.73], [1.78, 12.56, 11.73], [3.5, 12.57, 14.35], [1.78, 10.05, 14.0], [1.45, 10.28, 16.87], [3.25, 12.57, 17.42], [1.55, 6.92, 29.06], [3.33, 5.03, 29.06], [3.33, 6.92, 27.09], [1.55, 5.03, 27.09], [1.55, 6.92, 25.12], [3.33, 5.03, 25.12], [3.33, 6.91, 23.15], [1.55, 5.03, 23.15], [1.56, 6.9, 21.15], [3.34, 5.03, 21.15], [3.35, 6.98, 19.2], [1.58, 5.03, 19.07], [1.55, 3.15, 29.06], [3.33, 1.26, 29.06], [3.33, 3.15, 27.09], [1.55, 1.26, 27.09], [1.55, 3.15, 25.12], [3.33, 1.26, 25.12], [3.33, 3.16, 23.15], [1.55, 1.28, 23.17], [1.56, 3.17, 21.15], [3.33, 1.27, 21.21], [3.35, 3.09, 19.2], [1.56, 1.2, 19.28], [1.55, 14.45, 29.06], [3.33, 12.57, 29.06], [3.33, 14.45, 27.09], [1.55, 12.57, 27.09], [1.55, 14.45, 25.12], [3.33, 12.57, 25.12], [3.32, 14.46, 23.18], [1.55, 12.57, 23.2], [1.54, 14.45, 21.24], [3.31, 12.57, 21.26], [3.31, 14.42, 19.31], [1.52, 12.57, 19.3], [1.55, 10.69, 29.06], [3.33, 8.8, 29.06], [3.33, 10.69, 27.09], [1.55, 8.8, 27.09], [1.55, 10.69, 25.12], [3.33, 8.8, 25.12], [3.32, 10.68, 23.18], [1.55, 8.79, 23.17], [1.54, 10.69, 21.24], [3.33, 8.8, 21.21], [3.31, 10.72, 19.31], [1.56, 8.86, 19.28]], "largest_force_eV_per_A": 0.064}, "notes_on_the_results": {"warnings": ["The joined cell has rearranged, moving an atom of Zn in YZn by 1.6 Å, and another search could end elsewhere."]}, "run_times": ["structure search with the learned potential PET-MAD and D3 (78 atoms): 143 s on 16 vCPUs (AMD EPYC).", "r²SCAN+rVV10 relaxation of a slab in our DFT code, 3 runs (30 to 78 atoms): 52 to 1,651 s each on 16 vCPUs (Intel Xeon).", "r²SCAN+rVV10 single point of a slab in our DFT code, 3 runs (30 to 78 atoms): 44 to 467 s each on 16 vCPUs (AMD EPYC, Intel Xeon)."]}